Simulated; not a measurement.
{"formula": "Gd4Zn3Si5", "space_group": "Pmm2", "property": "Mössbauer parameters", "of": {"nucleus": "155Gd"}, "method": {"name": "r²SCAN", "program": "dft", "known_error": "In our tests its isomer shifts missed 17 measured ones by 0.02 mm/s on average, of a range of 0.7."}, "notes": ["The parameters are for atoms at rest. Velocities are for the γ ray of 86.5 keV. The coupling is eQVzz, for the ground level's tabulated quadrupole moment Q of +1270 mb (Stone, IAEA, INDC(NDS)-0833, 2021). A site's number counts its element's sites in the structure's order.", "The isomer shift is against a source in SmPd₃, from the density at the nucleus by a straight line that is fitted to the measured shifts of 17 sites. Thirteen of those sites are in closely related silicides, and none is in an oxide. In our tests on three metals, Vzz was 0.4 to 1.6 times the measured one.", "Spin–orbit coupling is left out, which can move the gradients at and beside Gd. In our tests it moved some heavy elements' by next to nothing, and Bi's in Bi₂Se₃ by over half.", "The gradients are those of the magnetic state, whose order, uneven filling of the orbitals or slight distortion can give a site a gradient or an asymmetry that the structure's symmetry forbids.", "The remaining notes are on the crystal's structure and ground state.", "r²SCAN can choose the wrong magnetic order in a metal."], "values": {"sites": {"Gd1": {"isomer_shift_mm_per_s": 0.59, "quadrupole_coupling_mm_per_s": -1.03, "Vzz_1e21_V_per_m2": -2.35, "asymmetry": 0.74, "Vzz_axis": "at 56° to its shortest bond (to Si)"}, "Gd2": {"isomer_shift_mm_per_s": 0.6, "quadrupole_coupling_mm_per_s": 0.9, "Vzz_1e21_V_per_m2": 2.04, "asymmetry": 0.56, "Vzz_axis": "at 24° to its shortest bond (to Si)"}}, "mean_isomer_shift_mm_per_s": 0.6}, "structure": {"cell": {"a": 4.087, "b": 8.186, "c": 7.047}, "sites": [["Gd", "2g", 0, 0.2531, 0], ["Gd", "2h", 0.5, 0.2502, 0.4876], ["Zn", "1a", 0, 0, 0.3274], ["Zn", "1b", 0, 0.5, 0.6628], ["Zn", "1c", 0.5, 0, 0.8267], ["Si", "1a", 0, 0, 0.6614], ["Si", "1b", 0, 0.5, 0.3295], ["Si", "1c", 0.5, 0, 0.1595], ["Si", "1d", 0.5, 0.5, 0.1598], ["Si", "1d", 0.5, 0.5, 0.8258]], "relaxed_in": "r²SCAN", "starting_structure": "a guess, made by putting other elements into another crystal's structure, and relaxing or resizing it with learned potentials"}, "ground_state": {"method": "r²SCAN", "program": "dft", "energy_above_hull_meV_per_atom": 0, "magnetic_order": "antiferromagnetic"}, "notes_on_the_results": {"notes": ["No hyperfine field is given, since in our tests at Eu and Gd its contact part was 3 to 8 times the whole measured field."]}, "run_times": {"this_property": ["r²SCAN single point with electric field gradients, 2 runs (24 atoms, spin-polarised): 5.4 min (192 k-points) and 6.5 min (384 k-points) on 16 vCPUs (Intel Xeon)."]}}